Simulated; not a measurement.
{"material": "Ir(111) on SiO₂(100) (rutile structure)", "family": "metal films on oxides and halides", "design": {"metal": "Ir(111)", "substrate": "r-SiO2(100)"}, "interface": "Ir(111) on SiO₂(100) (rutile structure)", "metal_structure": "fcc", "model": "A clean film on a clean face, at 0 K. It is strained to a common cell with at least six of its atoms to a layer, and never to a smaller one or a multiple of that, even where the two lattices match, so it usually meets the face at many different sites. The work of adhesion is the work to part them, or twice the metal's surface energy if that is less. The contact angle follows from it by the Young–Dupré equation.", "method": "r²SCAN+rVV10 with PAW at 450 eV, in the DFT code. The learned potential PET-MAD searched for the face's reconstruction and the film's placing, and DFT relaxed the lowest that it found, with the ceramic's lower half held and the film's outer layers rigid. There is no dipole correction. Each material's crystal and surface energy, and an insulator's band edges, were calculated once beforehand, and aren't among this design's timed runs.", "check_against_measurements": {"summary": "The work of adhesion was compared with published wetting, mostly read at second hand (Harding 1970, Ogino 1973, Li 1992, Gladkikh 2015, and others). Nearly all is of liquid drops, whose works were divided by 0.78, the median ratio of the liquids' measured tensions to the calculated surface energies. On 46 pairs, changes were 0.73 J/m² off, against 0.84 for predicting none, but changes of substrate alone were no better than predicting none, and Fe, Co and Ni on silica came out about 1 J/m² too low. So the least change is supported only for a change of metal. A single contact angle, fitted to all pairs, does better, at 0.60. Pairs that reacted in the laboratory were left out, though some are allowed here, such as Ti on MgO. The angle was not scored, and the height and the barrier are unchecked. Three pairs that were found later, on Y₂O₃ and BaTiO₃, were missed by 0.4 to 0.6 J/m², and leave those figures nearly as they are. Only 16 of the listed crystals were compared, so the rest are unchecked, as are films of Sb, Bi and compounds.", "properties": {"work of adhesion": {"bar": "missed, with an error in a change of 0.73 J/m² where at most 0.45 was allowed, and 73% of signs right where 80% were needed", "least_change_taken_as_resolved": "0.8 J/m²"}}, "failed": {"a work of adhesion's change between two substrates": "an error in a change of 0.68 J/m², against a bar of 0.45 and 0.60 for predicting no change"}}, "work_of_adhesion_J_per_m2": 0.4, "work_to_part_J_per_m2": 0.4, "work_to_part_before_sides_relax_J_per_m2": 0.4, "work_to_part_by_PET_MAD_J_per_m2": 0.17, "given_back_as_sides_relax_J_per_m2": {"film": 0.0, "ceramic": 0.0}, "contact_angle_degrees": 150, "metal_surface_energy_J_per_m2": 2.91, "ceramic_surface_energy_mean_of_both_faces_J_per_m2": 1.63, "in_the_top_angstrom_of_a_cell_of_the_bare_face": "1 O and 1 Si", "area_angstrom2": 66.8, "film_principal_strains": [0.0184, -0.0628], "angle_as_laid_between_film_shortest_in_plane_bond_and_face_shortest_repeat_degrees": 17.4, "k_mesh": [4, 3, 1], "electron_barrier_with_HSE06_edges_eV": 3.27, "ceramic_HSE06_gap_on_its_mesh_eV": 7.74, "barrier_range_over_the_middle_atoms_eV": 0.04, "barrier_definition": "The bulk's HSE06 conduction edge, lined up on the electrostatic potential at the slab's middle atoms, less the slab's r²SCAN+rVV10 Fermi level. The range is the span of those atoms' line-ups. That span is between single sites of a thin, relaxed slab, and isn't the mean's error. In 173 test designs the innermost atoms alone moved the mean by at most about 0.25 eV.", "bulk_HSE06_and_r2SCAN_edges_seconds_on_16_CPUs": 4, "crystals": ["SiO₂ is indexed in P42/mnm, with a = 4.175 Å, c = 2.668 Å, as DFT relaxed it. It started from the Crystallography Open Database's entry 9005796, which PET-MAD relaxed first."], "structure_relaxed_by_PET_MAD": {"cell_angstrom": [[-4.175, 5.336, 0.0], [-8.351, -5.336, 0.0], [0.0, 0.0, 28.81]], "elements": ["O", "O", "O", "O", "O", "O", "Si", "Si", "Si", "Si", "Si", "Si", "O", "O", "O", "O", "O", "O", "O", "O", "O", "O", "O", "O", "Si", "Si", "Si", "Si", "Si", "Si", "O", "O", "O", "O", "O", "O", "O", "O", "O", "O", "O", "O", "Si", "Si", "Si", "Si", "Si", "Si", "O", "O", "O", "O", "O", "O", "O", "O", "O", "O", "O", "O", "Si", "Si", "Si", "Si", "Si", "Si", "O", "O", "O", "O", "O", "O", "Ir", "Ir", "Ir", "Ir", "Ir", "Ir", "Ir", "Ir", "Ir", "Ir", "Ir", "Ir", "Ir", "Ir", "Ir", "Ir", "Ir", "Ir", "Ir", "Ir", "Ir", "Ir", "Ir", "Ir", "Ir", "Ir", "Ir", "Ir", "Ir", "Ir", "Ir", "Ir", "Ir", "Ir", "Ir", "Ir", "Ir", "Ir", "Ir", "Ir", "Ir", "Ir", "Ir", "Ir"], "positions_angstrom": [[-7.774, -1.336, 5.5], [-3.599, 4.0, 5.5], [-3.599, 1.332, 5.5], [-7.774, 1.332, 5.5], [-7.774, -4.003, 5.5], [-3.599, -1.336, 5.5], [-8.251, 2.666, 6.406], [-8.251, -2.669, 6.406], [-12.426, -0.002, 6.406], [-4.075, -0.002, 6.406], [-8.251, -0.002, 6.406], [-4.075, 2.666, 6.406], [-5.099, -1.334, 7.15], [-9.274, -1.334, 7.15], [-9.274, -4.002, 7.15], [-5.099, 1.333, 7.15], [-9.274, 1.333, 7.15], [-5.099, 4.001, 7.15], [-7.115, -2.668, 7.694], [-2.939, 2.667, 7.694], [-2.939, -0.001, 7.694], [-7.115, -0.001, 7.694], [-11.29, -0.001, 7.694], [-7.115, 2.667, 7.694], [-6.256, -1.334, 8.477], [-10.431, -1.334, 8.477], [-2.08, 1.334, 8.477], [-6.256, 1.334, 8.477], [-10.431, 1.334, 8.477], [-6.256, 4.002, 8.477], [-5.452, -2.668, 9.29], [-9.628, -2.668, 9.29], [-1.277, 0.0, 9.29], [-5.452, 0.0, 9.29], [-9.628, 0.0, 9.29], [-5.452, 2.668, 9.29], [-7.537, -1.335, 9.793], [-3.363, 4.001, 9.794], [-3.364, 1.333, 9.795], [-7.538, 1.334, 9.794], [-7.537, -4.002, 9.795], [-3.364, -1.334, 9.796], [-8.36, 2.668, 10.576], [-8.357, -2.668, 10.574], [-12.533, -0.001, 10.574], [-4.185, -0.001, 10.576], [-8.358, 0.0, 10.573], [-4.185, 2.667, 10.575], [-5.048, -1.334, 11.379], [-9.221, -1.334, 11.372], [-9.22, -4.002, 11.373], [-5.048, 1.332, 11.378], [-9.223, 1.334, 11.376], [-5.048, 4.001, 11.375], [-7.206, -2.668, 11.939], [-3.033, 2.668, 11.935], [-3.033, 0.001, 11.937], [-7.207, -0.0, 11.934], [-11.382, -0.001, 11.937], [-7.209, 2.668, 11.938], [-6.191, -1.335, 12.651], [-10.361, -1.335, 12.642], [-2.011, 1.334, 12.643], [-6.191, 1.333, 12.65], [-10.36, 1.333, 12.652], [-6.188, 4.002, 12.648], [-5.698, -2.669, 13.586], [-9.868, -2.668, 13.571], [-1.52, -0.0, 13.574], [-5.713, -0.002, 13.59], [-9.867, -0.002, 13.575], [-5.697, 2.666, 13.577], [-8.81, 0.301, 16.68], [-11.467, 0.789, 16.696], [-13.362, -1.154, 16.697], [-6.907, 2.246, 16.684], [-12.226, 3.214, 16.692], [-14.125, 1.271, 16.691], [-16.02, -0.667, 16.69], [-9.573, 2.725, 16.662], [-10.707, -1.638, 16.696], [-16.78, 1.757, 16.69], [-10.322, 5.155, 16.667], [-7.331, 0.777, 18.884], [-9.986, 1.267, 18.897], [-11.884, -0.678, 18.901], [-13.784, -2.616, 18.903], [-10.745, 3.692, 18.886], [-12.643, 1.748, 18.903], [-14.543, -0.19, 18.901], [-8.094, 3.202, 18.89], [-13.403, 4.176, 18.903], [-15.301, 2.233, 18.9], [-17.2, 0.294, 18.901], [-5.85, 1.256, 21.097], [-8.507, 1.741, 21.097], [-10.405, -0.199, 21.097], [-12.303, -2.139, 21.097], [-9.266, 4.167, 21.097], [-11.164, 2.226, 21.097], [-13.062, 0.286, 21.097], [-14.96, -1.654, 21.097], [-11.923, 4.652, 21.097], [-13.821, 2.712, 21.097], [-15.719, 0.771, 21.097], [-8.887, 0.286, 23.31], [-11.544, 0.771, 23.31], [-13.442, -1.169, 23.31], [-6.989, 2.226, 23.31], [-12.303, 3.197, 23.31], [-14.201, 1.256, 23.31], [-16.099, -0.684, 23.31], [-9.646, 2.712, 23.31], [-10.785, -1.654, 23.31], [-16.858, 1.741, 23.31], [-10.405, 5.137, 23.31]]}, "structure_relaxed_by_DFT": {"cell_angstrom": [[-4.175, 5.336, 0.0], [-8.351, -5.336, 0.0], [0.0, 0.0, 28.81]], "elements": ["O", "O", "O", "O", "O", "O", "Si", "Si", "Si", "Si", "Si", "Si", "O", "O", "O", "O", "O", "O", "O", "O", "O", "O", "O", "O", "Si", "Si", "Si", "Si", "Si", "Si", "O", "O", "O", "O", "O", "O", "O", "O", "O", "O", "O", "O", "Si", "Si", "Si", "Si", "Si", "Si", "O", "O", "O", "O", "O", "O", "O", "O", "O", "O", "O", "O", "Si", "Si", "Si", "Si", "Si", "Si", "O", "O", "O", "O", "O", "O", "Ir", "Ir", "Ir", "Ir", "Ir", "Ir", "Ir", "Ir", "Ir", "Ir", "Ir", "Ir", "Ir", "Ir", "Ir", "Ir", "Ir", "Ir", "Ir", "Ir", "Ir", "Ir", "Ir", "Ir", "Ir", "Ir", "Ir", "Ir", "Ir", "Ir", "Ir", "Ir", "Ir", "Ir", "Ir", "Ir", "Ir", "Ir", "Ir", "Ir", "Ir", "Ir", "Ir", "Ir"], "positions_angstrom": [[-7.774, -1.336, 5.5], [-3.599, 4.0, 5.5], [-3.599, 1.332, 5.5], [-7.774, 1.332, 5.5], [-7.774, -4.003, 5.5], [-3.599, -1.336, 5.5], [-8.251, 2.666, 6.406], [-8.251, -2.669, 6.406], [-12.426, -0.002, 6.406], [-4.075, -0.002, 6.406], [-8.251, -0.002, 6.406], [-4.075, 2.666, 6.406], [-5.099, -1.334, 7.15], [-9.274, -1.334, 7.15], [-9.274, -4.002, 7.15], [-5.099, 1.333, 7.15], [-9.274, 1.333, 7.15], [-5.099, 4.001, 7.15], [-7.115, -2.668, 7.694], [-2.939, 2.667, 7.694], [-2.939, -0.001, 7.694], [-7.115, -0.001, 7.694], [-11.29, -0.001, 7.694], [-7.115, 2.667, 7.694], [-6.256, -1.334, 8.477], [-10.431, -1.334, 8.477], [-2.08, 1.334, 8.477], [-6.256, 1.334, 8.477], [-10.431, 1.334, 8.477], [-6.256, 4.002, 8.477], [-5.452, -2.668, 9.29], [-9.628, -2.668, 9.29], [-1.277, 0.0, 9.29], [-5.452, 0.0, 9.29], [-9.628, 0.0, 9.29], [-5.452, 2.668, 9.29], [-7.535, -1.334, 9.776], [-3.36, 4.002, 9.777], [-3.361, 1.334, 9.777], [-7.536, 1.334, 9.776], [-7.535, -4.002, 9.777], [-3.361, -1.334, 9.777], [-8.348, 2.668, 10.582], [-8.346, -2.668, 10.581], [-12.522, -0.001, 10.582], [-4.173, -0.0, 10.582], [-8.347, 0.0, 10.58], [-4.172, 2.667, 10.582], [-5.038, -1.334, 11.359], [-9.211, -1.334, 11.355], [-9.211, -4.002, 11.355], [-5.038, 1.333, 11.358], [-9.213, 1.335, 11.356], [-5.037, 4.001, 11.356], [-7.195, -2.668, 11.921], [-3.021, 2.668, 11.918], [-3.021, 0.0, 11.918], [-7.196, 0.0, 11.917], [-11.371, -0.0, 11.921], [-7.198, 2.668, 11.918], [-6.172, -1.335, 12.655], [-10.342, -1.334, 12.651], [-1.993, 1.334, 12.65], [-6.172, 1.334, 12.653], [-10.342, 1.333, 12.654], [-6.169, 4.001, 12.652], [-5.672, -2.668, 13.555], [-9.844, -2.668, 13.545], [-1.494, -0.0, 13.545], [-5.683, -0.002, 13.558], [-9.839, -0.0, 13.546], [-5.673, 2.667, 13.548], [-8.802, 0.304, 16.665], [-11.464, 0.79, 16.67], [-13.353, -1.148, 16.675], [-6.905, 2.248, 16.666], [-12.22, 3.214, 16.668], [-14.116, 1.278, 16.673], [-16.014, -0.665, 16.668], [-9.562, 2.731, 16.656], [-10.703, -1.633, 16.673], [-16.77, 1.761, 16.67], [-10.318, 5.16, 16.657], [-7.334, 0.78, 18.867], [-9.99, 1.266, 18.874], [-11.888, -0.676, 18.877], [-13.787, -2.616, 18.877], [-10.748, 3.691, 18.869], [-12.647, 1.75, 18.877], [-14.546, -0.191, 18.878], [-8.095, 3.205, 18.87], [-13.406, 4.176, 18.877], [-15.305, 2.234, 18.878], [-17.204, 0.295, 18.875], [-5.85, 1.255, 21.083], [-8.507, 1.74, 21.083], [-10.405, -0.2, 21.083], [-12.303, -2.14, 21.083], [-9.266, 4.166, 21.083], [-11.164, 2.225, 21.083], [-13.062, 0.285, 21.083], [-14.96, -1.655, 21.083], [-11.923, 4.651, 21.083], [-13.821, 2.71, 21.083], [-15.719, 0.77, 21.083], [-8.886, 0.285, 23.297], [-11.544, 0.77, 23.297], [-13.442, -1.17, 23.297], [-6.989, 2.225, 23.297], [-12.303, 3.196, 23.297], [-14.201, 1.255, 23.297], [-16.099, -0.685, 23.297], [-9.646, 2.71, 23.297], [-10.784, -1.655, 23.297], [-16.858, 1.74, 23.297], [-10.405, 5.136, 23.297]]}, "run_times": ["search of a film's placings with PET-MAD (116 atoms): 76 s on 16 vCPUs (AMD EPYC).", "r²SCAN+rVV10 relaxation of a slab, 5 runs (44 to 116 atoms): 19 to 321 s each on 16 vCPUs (AMD EPYC).", "r²SCAN+rVV10 levels of a slab (116 atoms): 67 s on 16 vCPUs (AMD EPYC)."]}